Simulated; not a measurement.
{"film": "NiAl", "face": "NiAl(110)", "precursor": "Ni(CH2CHCH2)Cp", "co_reactants": ["Al(C2H5)3"], "abbreviations": {"CpH": "cyclopentadiene, C5H6", "Cp": "cyclopentadienyl, C5H5"}, "about": "A calculated cycle of thermal atomic layer deposition (ALD), in growth on one face of the film itself, so it says nothing of nucleation on another material. Its values are calculated, and use a measurement only where they say so. The precursor and the process may never have been tried, and volatility wasn't calculated. * marks an adsorbed species, (g) a gas and (s) a solid. Formulas show which atoms are joined, and no multiple bonds.", "caveat": "In rev-vdW-DF2's tests of this slab with Cl, CO and an adatom, a finer k-mesh than the energies' moved an energy of adsorption by up to 0.02 eV (1.2%), a wider cell (where the site was the same) by 0.01 eV (1.1%), and more held layers by 0.04 eV (2.9%), where the percentages are of those energies' mean size.", "series": ["Thermal ALD on NiAl(110) with Al(C2H5)3, in which the metal's precursor changes", "Thermal ALD on NiAl(110) from Ni(CH2CHCH2)Cp, in which the co-reactant changes", "Thermal ALD from Ni(CH2CHCH2)Cp and Al(C2H5)3, in which the film or its face changes"], "conditions": "Ni(CH2CHCH2)Cp at 10 Pa for 2 s, then Al(C2H5)3 at 100 Pa for 10 s, each followed by 5 s in vacuum. Single Al(C2H5)3 units are in equilibrium with larger molecules, which are taken to land as such units with no barrier.", "method": {"slab": "The slab was cut from the crystal at rev-vdW-DF2's lattice (a = 2.881 Å), and is 6.2 Å thick, with its lowest 50% of atoms held and Al and Ni outermost. In rev-vdW-DF2 it had the lowest surface energy of 8 endings of 5 low-index faces that aren't polar, each in its smallest cell, at chemical potentials midway between those of the film's equilibria with its two neighbouring solids.", "dft": "Plane-wave PAW DFT in our DFT code. Each adsorbed fragment and each step was calculated alone on a slab about 11 to 14 Å wide. Learned potentials proposed poses and paths, and rev-vdW-DF2 gave the structures and the adsorbates' harmonic vibrations. r²SCAN+rVV10, optB88-vdW and RPBE are single points on those. optB88-vdW is close kin to rev-vdW-DF2, so their agreement shows little. RPBE has no dispersion, and can leave a molecule unbound on those structures, which acts as a false barrier to its landing, so its kinetics means little for bulky precursors.", "network": "The steps were listed by rule: the loss of each ligand, the scissions of small fragments, chosen transfers of H and of ligands, and the ways to volatile products. A step outside that list may be faster. A metal complex or silane that any of our cycles doses is taken only in the pose in which it lands, even where a step makes it on the face. Some have a form that is lower by 0.2 to about 2 eV, so such a step can be far too slow. A larger ligand breaks down only by the one or two routes that a rough search with the learned potential PET-MAD found easiest, and takes H in one order. That choice matters: for one Ru precursor, adding other cycles' carbon fragments cut the growth 7 to 600 times, and the precursor's own deposition thousands of times. The co-reactant by itself runs on all this cycle's steps, which depend on the precursor's ligands, so its own deposit, and whether growth counts as self-limited, can differ greatly between cycles on one face.", "rates": "Harmonic transition-state theory, on the adsorbates' own modes less a saddle's lowest, with those under 50 cm⁻¹ raised to that, and ideal gases with their full entropy. There's no tunnelling, and equivalent paths count once. Diffusion and a molecule's landing in its adsorbed state are assumed to have no barrier. An atom joins or leaves a solid, with no barrier, as a bare adatom. On a flat face a lone one usually lies well above the solid, so the last ligand may leave more easily at a real step or island. A metal atom can also do so with one of the face's O, as at a kink, and in a further run with one halogen. Either can give etching, which may or may not be real. Where DFT's layers of a compound film's own elements, or of Al or Zn, gather into islands, atoms also pass straight between those and the solids, which can speed etching as well as growth, though a step's values are a lone adatom's. Other atoms first have to leave theirs.", "simulation": "Our own mean-field rate equations, with 15 sites a nm² and nothing fitted to measurements, ran from the clean face for up to 100 cycles. Residues can go on building up for thousands, so even a growth that isn't marked as still changing may later fall, or stop. By-products never return, one with a metal, Si or B but no C or H leaves no faster than its vapour pressure in that functional allows (where it isn't also a reactant, and the calculated solids and 100 Pa of O2 can make it up; RPBE's is often many powers of ten above the others', and can give false etching), and the face keeps its structure. In a cycle, residues stay on top and block the face, and a solid that their chemical potentials favour is only noted. The precursor was also run by itself, on the steps that all its cycles on this face share, and once more with its metal's carbides, nitrides, oxides and phosphides free to grow and one atomic layer of the film within reach. Any carbon of its own can also become graphite, with no barrier, in a third such run, and in no other. In those three its own O, and its N except on a nitride, are crowded as its other fragments are. No other solid has a surface of its own, so the model can miss the growth of an oxide that ends a real window. The cycles ended sooner only where they repeated exactly, or were very slow to integrate. Any others are marked as still changing if their deposit varied by over 5% plus 0.005 atoms a nm² in the last 30, unless they swing. A swing's mean can depend on the time steps. The metal and each calculated compound of the film's two elements can grow, with no barrier to nucleation or to mixing, though a bare metal atom reaches a compound only through its pure solid, and one atomic layer of the earlier film can react in each cycle, or in the whole of a reactant's run by itself. Many windows rest on that depth. Bare foreign adatoms that are under 1e-20 a site name no solid, unless the face also holds islands of them, or bare carbon chains.", "crowding": "A fragment's binding weakens as in DFT's layers of it, or of one with the same two or more atoms other than H, and steeply beyond the densest, which a small cell can make too sharp for a large ligand. Any other, and NH3, is raised by the layer's spreading pressure times its van der Waals footprint, and if it's volatile by at most its binding. Any attraction in DFT's layers is left out, unless single atoms gather into islands. A gas with a calculated vapour pressure counts as volatile above 1e-4 Pa, a sharp switch that can itself start or stop the growth. Only this cycle's own layers lend their curves, so another cycle on this face may crowd the same fragment differently. A molecule that may lie on top of the layer takes almost no room, so one that evaporates slowly can pile up past a layer. A metal complex's saddle is raised as its reactants are, and any other by the mean of its two sides. There are no hydrogen bonds between unlike species, so NH3 and H2O are hindered too much. In 5678 of our rev-vdW-DF2 calculations of a fragment or a saddle in a layer of another, made after this rule was chosen, the mean rise was 0.52 eV, and 0.80 eV by this rule, whose mean error was 0.50 eV (77% of the rises' mean size). 40% of those layers were of O, CO, Cl or F, and 75% on pure metals. A full layer can jam, since a step's products need their whole size in it, which can give a false lack of growth. Growth can be very sensitive to those sizes: making one residue 7% smaller cut one cycle's a hundredfold, and giving fragments that differ only in H their own sizes, in place of one, moved some onsets by over 200 K, in several functionals alike. The model also assumes that H crowds only H, that bare metal atoms crowd only each other, that a co-reactant's own O, N, halogen, Si, B, Al or Zn species crowd only each other (but for O beside a halide or oxide precursor), and that all the rest crowd each other. In DFT's layers those groups do crowd each other. The assumption stands in for a real layer's defects and for reactions on top of it, so the groups' amounts can add up to more than a real face holds. One further run has a single group. Where a layer was calculated in two cells, and its lone fragment binds more strongly in the wider one than in the narrower, that gain is left out, as is any smaller repulsion."}, "checks_against_measurements": ["This model missed our pass mark against published processes (70% of each outcome right, and temperatures within 50 K, better than guessing their median and 75% in order). So did an earlier version, whose cases guided its changes. It ran at its own doses, on flat faces, and is fitted to no case, but wasn't built blind to any. Growth counted, self-limited or not, at any temperature that the paper tried, unless one foreign solid stayed favoured. The figures are rev-vdW-DF2's. Its new cases are too few for a pass. Of 6 processes that grew the metal, it grew it in 3, but all of those are just old cases with one more dose. In 6 that grew an oxide or a nitride, it grew no metal, but nothing else either. For 7 precursors, its temperatures of decomposition were a mean 219 K from the published ones (42% of the absolute temperature; +162 K with its sign), or 120 K (23%; +40 K) if their carbon can become graphite, against 85 K for guessing their median. Many of the published ones are only upper bounds, and one is disputed. On the old cases, which are no test of the changes, it grew the metal in 19 of the 24 that did (RPBE in 4, and rev-vdW-DF2 in 2 if every adsorbate crowds every other), and wrongly in 3 of the 11 that didn't. It was off by 78 K (16%; +58 K) in 18 lowest reported temperatures of growth, against 47 K for guessing, and by 267 K (50%; +255 K) in 8 of decomposition, or 126 K (24%; +37 K) with graphite, against 86 K. Temperatures outside 50 to 650 °C count as those ends, and without graphite 9 of the 15 precursors didn't decompose below 650 °C. Most of the processes that grew the metal burn the ligands of Ru, Rh or Ir, and none confirms the model's growth from a chloride, or of a silicide or an aluminide.", "Against the tabulated enthalpies of 26 whole reactions of 12 precursors (halides, carbonyls and RuO₄), for each molecule of precursor, the mean absolute error was 1.57 eV (47% of the mean size) in rev-vdW-DF2, 1.59 (47%) in r²SCAN+rVV10, 1.94 (57%) in optB88-vdW and 1.76 (52%) in RPBE. Every one was too far uphill in every method, so the methods' spread doesn't show this error. VASP repeated three of them in all but RPBE, and was a further 0.05 to 0.36 eV uphill (2% to 13% of the error). In rev-vdW-DF2, 93 differences between them of over 0.3 eV (5.1 on average) were 15% off, and 95% had the right sign. So rev-vdW-DF2 missed our pass mark (0.5 eV and 15%). For 3 that burn two precursors' ligands, the mean absolute error was 5.53 eV (8.9% of the mean size) in rev-vdW-DF2, 4.46 (7.1%) in r²SCAN+rVV10, 5.67 (9.1%) in optB88-vdW and 4.88 (7.8%) in RPBE. So rev-vdW-DF2 missed our pass mark (the same).", "Against 15 barriers of small molecules on Ru, Rh, Ir and NiAl, derived from measurements (three are those of functionals that match molecular beams, one of them RPBE), the mean absolute error was 0.41 eV (46% of the mean size) in rev-vdW-DF2, 0.50 (55%) in r²SCAN+rVV10, 0.35 (39%) in optB88-vdW and 0.16 (18%) in RPBE. On average rev-vdW-DF2 put the 7 from the gas 0.56 eV (77%) too low, the 5 splittings on the surface 0.29 eV (31%) too low and the 3 recombinations 0.28 eV (22%) too high. In rev-vdW-DF2, 29 differences between them of over 0.2 eV (0.87 on average) were 58% off, and 86% had the right sign. So rev-vdW-DF2 missed our pass mark (0.2 eV and 25%, with differences under 50% off and 85% right in sign). RPBE met it. Trends between faces are barely tested. No measured case had a halogen, a precursor or a large ligand, or was on Mo or a silicide.", "Against 9 binding energies of H, O and small molecules on Ru, Rh and Ir, derived from measurements, the mean absolute error was 0.33 eV (29% of the mean size) in rev-vdW-DF2, 0.49 (43%) in r²SCAN+rVV10, 0.33 (29%) in optB88-vdW and 0.29 (25%) in RPBE. In rev-vdW-DF2, all of them were too strong. RPBE's error is mostly that of NH₃ and two alkanes, which it binds too weakly or not at all. In rev-vdW-DF2, 7 differences between them of over 0.2 eV (0.61 on average) were 25% off, and 100% had the right sign. So rev-vdW-DF2 missed our pass mark (0.2 eV and 25%, with differences under 50% off and 85% right in sign). Trends between faces are barely tested. No measured case had a halogen, a precursor or a large ligand, or was on Mo or a compound."], "this_network": {"fragments": 66, "steps": {"with a saddle": 86, "with no saddle on their lowest proposed path": 4, "with an estimated top": 2}, "layers": 12}, "how_steps_are_given": "Each functional's list is the reaction energy and the barrier (electronic, in eV), and log10 of the rate constant per second at 200, 300 and 400 °C. All are for the bare face, and count from reactants that lie apart, so crowding changes them. A rate is the constant times each reactant's coverage, and a landing's is for one site at its dose's pressure. The bonds and the prefactor are rev-vdW-DF2's, and the prefactor goes with the electronic barrier at 300 °C. The lists of fastest steps rank only scissions, chosen transfers and desorption, and not additions or most other reverse steps, which may be faster.", "cycle": {"simulation": "rev-vdW-DF2's at 400 °C", "outcome": "no growth of NiAl, with solid C favoured", "route": "A closed route for one unit of film, which doesn't run at any useful rate. It's pieced together from the commonest steps in any of that simulation's cycles, with a preference for taking up a co-reactant and for ordinary by-products. It builds more of a large ligand than it takes up, by running that ligand's breakdown backwards. That is unlikely to be real, as the listed steps can make few other large molecules.", "net": {"reaction": "Ni(CH2CHCH2)Cp(g) + 13/5 Al(C2H5)3(g) → NiAl(s) + 8/5 Al(C2H5)2Cp(g) + 23/5 C2H4(g) + 33/10 H2(g)", "electronic energy, and free energy at 200, 300 and 400 °C with each gas at 1 bar, in eV": {"rev-vdW-DF2": [2.06, -2.2, -2.93, -3.65], "r²SCAN+rVV10": [2.57, -1.7, -2.43, -3.15], "optB88-vdW": [2.09, -2.17, -2.9, -3.62], "RPBE": [1.95, -2.32, -3.04, -3.77]}, "agreement": "The functionals agree on the sign at 300 °C, where they differ by up to 0.61 eV, or 22% of its mean size.", "by_other_methods": {"about": "Enthalpy at 298 K, partly from measurement. The gases and the solid's free atoms are in each method, in Gaussians, with rev-vdW-DF2's vibrations. The atoms condense by their elements' measured enthalpies of sublimation (CRC Handbook, 2000), and a compound forms from its elements in rev-vdW-DF2. It has no spin–orbit coupling, whose lowering of a heavy atom would put deposition further downhill. No rate or simulation uses it. Against the tabulated enthalpies of 12 reductions of gaseous halides and oxides by H₂, the mean absolute error was 0.46 eV (20% of the mean size) in ωB97M-V, 0.55 (23%) in ωB97M(2) and 0.35 (15%) in CCSD(T). So ωB97M-V missed our pass mark (0.5 eV and 15%). On the 26 reactions by which the slabs' methods were checked, the mean absolute error was 0.72 eV (21% of the mean size) in ωB97M-V, 0.85 (25%) in ωB97M(2) and 0.32 (9.4%) in CCSD(T). On the 3 that burn ligands, the mean absolute error was 1.68 eV (2.7% of the mean size) in ωB97M-V, 1.68 (2.7%) in ωB97M(2) and 0.32 (2.1%) in CCSD(T) (on the 1 that gave a value). No scored case had Rh or Ir. The double hybrid ωB97M(2) can break down on Ni and Co complexes: it gives 4.0 eV for Ni(CO)4 → Ni + 4 CO, over twice CCSD(T)'s 1.9. No scored case had Co.", "enthalpy_at_25_°C_eV": {"CCSD(T)": 1.85, "ωB97M-V": 1.01, "ωB97M(2)": 3.03}}}, "doses": [{"dose": "Ni(CH2CHCH2)Cp", "sum": "Ni(CH2CHCH2)Cp(g) + Al* → NiAl(s) + CCHCHCHC* + 3/5 CCHCHC* + 29/10 H2(g) + 3/5 C*", "steps": [{"step": "Ni(CH2CHCH2)Cp(g) → Ni(CH2CHCH2)(Cp)*", "rev-vdW-DF2": [-0.6, 0.0, 3.8, 3.8, 3.7], "r²SCAN+rVV10": [-0.67, 0.0, 3.8, 3.8, 3.7], "optB88-vdW": [-0.69, 0.0, 3.8, 3.8, 3.7], "RPBE": [0.18, 0.18, -2.3, -1.8, -1.3]}, {"step": "Ni(CH2CHCH2)(Cp)* → Ni(cyclo[CCHCHCHCH])(CH2CHCH2)* + H*", "rev-vdW-DF2": [-0.82, 0.79, 5.0, 6.2, 7.1], "r²SCAN+rVV10": [-1.05, 0.69, 6.1, 7.1, 7.9], "optB88-vdW": [-0.65, 0.89, 3.9, 5.3, 6.3], "RPBE": [0.15, 1.32, -0.6, 1.6, 3.1], "bonds_at_the_saddle": "C–H 1.47 Å", "log10_prefactor": 13.2}, {"step": "Ni(cyclo[CCHCHCHCH])(CH2CHCH2)* → Ni(CH2CHCH2)* + cyclo[CCHCHCHCH]*", "rev-vdW-DF2": [0.32, 0.72, 6.2, 7.5, 8.4], "r²SCAN+rVV10": [0.38, 0.81, 5.2, 6.7, 7.7], "optB88-vdW": [0.23, 0.62, 7.2, 8.3, 9.1], "RPBE": [0.2, 0.61, 7.3, 8.4, 9.2], "bonds_at_the_saddle": "Ni–C 2.43 Å", "log10_prefactor": 13.8}, {"step": "cyclo[CCHCHCHCH]* → cyclo[CCCHCHCH]* + H*", "rev-vdW-DF2": [0.14, 0.7, 6.8, 8.0, 8.8], "r²SCAN+rVV10": [0.0, 0.71, 6.7, 7.9, 8.7], "optB88-vdW": [0.15, 0.69, 6.9, 8.0, 8.8], "RPBE": [0.01, 0.66, 7.3, 8.3, 9.1], "bonds_at_the_saddle": "C–H 1.69 Å", "log10_prefactor": 14.1}, {"step": "cyclo[CCCHCHCH]* → CCHCHCHC*", "rev-vdW-DF2": [-0.09, 0.7, 6.0, 7.2, 8.1], "r²SCAN+rVV10": [-0.18, 0.76, 5.3, 6.7, 7.6], "optB88-vdW": [-0.06, 0.7, 6.0, 7.3, 8.1], "RPBE": [-0.02, 0.78, 5.2, 6.6, 7.5], "bonds_at_the_saddle": "C–C 2.06 Å", "log10_prefactor": 13.4}, {"step": "Ni(CH2CHCH2)* → Ni(CH2CHCH)* + H*", "rev-vdW-DF2": [0.55, 1.24, 0.4, 2.4, 3.9], "r²SCAN+rVV10": [0.41, 1.19, 1.0, 2.9, 4.3], "optB88-vdW": [0.65, 1.39, -1.2, 1.1, 2.7], "RPBE": [0.95, 1.52, -2.5, 0.0, 1.8], "bonds_at_the_saddle": "C–H 1.62 Å", "log10_prefactor": 13.3}, {"step": "Ni(CH2CHCH)* → Ni* + CH2CHCH*", "rev-vdW-DF2": [0.49, 0.89, 3.6, 5.3, 6.4], "r²SCAN+rVV10": [0.56, 1.04, 2.0, 3.9, 5.3], "optB88-vdW": [0.48, 0.83, 4.2, 5.7, 6.8], "RPBE": [0.56, 0.87, 3.8, 5.4, 6.5], "bonds_at_the_saddle": "Ni–C 2.42 Å", "log10_prefactor": 13.1}, {"step": "CH2CHCH* → CHCHCH* + H*", "rev-vdW-DF2": [0.04, 0.65, 7.4, 8.4, 9.1], "r²SCAN+rVV10": [-0.08, 0.66, 7.2, 8.3, 9.1], "optB88-vdW": [0.07, 0.68, 7.1, 8.2, 9.0], "RPBE": [0.17, 0.71, 6.7, 7.9, 8.7], "bonds_at_the_saddle": "C–H 1.83 Å", "log10_prefactor": 14.1}, {"step": "CHCHCH* → C2H2* + CH*", "rev-vdW-DF2": [0.06, 0.96, 3.2, 4.9, 6.1], "r²SCAN+rVV10": [0.0, 0.92, 3.6, 5.3, 6.4], "optB88-vdW": [0.09, 1.05, 2.2, 4.1, 5.4], "RPBE": [0.0, 0.91, 3.8, 5.4, 6.5], "bonds_at_the_saddle": "C–C 1.90 Å", "log10_prefactor": 13.4}, {"step": "C2H2* → CHC* + H*", "rev-vdW-DF2": [0.48, 1.43, -0.3, 2.1, 3.8], "r²SCAN+rVV10": [0.38, 1.49, -1.0, 1.5, 3.3], "optB88-vdW": [0.51, 1.46, -0.7, 1.8, 3.6], "RPBE": [0.63, 1.56, -1.7, 1.0, 2.9], "bonds_at_the_saddle": "C–H 1.53 Å", "log10_prefactor": 14.7}, {"step": "CH* → C* + H*", "times": "4/5", "rev-vdW-DF2": [0.27, 1.14, 2.3, 4.2, 5.6], "r²SCAN+rVV10": [0.14, 1.1, 2.8, 4.7, 6.0], "optB88-vdW": [0.32, 1.2, 1.7, 3.8, 5.2], "RPBE": [0.41, 1.28, 0.9, 3.1, 4.6], "bonds_at_the_saddle": "C–H 1.72 Å", "log10_prefactor": 14.3}, {"step": "CH* + C* → CHC*", "times": "1/5", "rev-vdW-DF2": [-0.31, 1.16, 0.8, 2.9, 4.4], "r²SCAN+rVV10": [-0.29, 1.27, -0.4, 2.0, 3.7], "optB88-vdW": [-0.31, 1.13, 1.1, 3.2, 4.7], "RPBE": [-0.33, 1.18, 0.6, 2.8, 4.3], "bonds_at_the_saddle": "C–C 2.28 Å", "log10_prefactor": 13.1}, {"step": "2 CHC* → CCHCHC*", "times": "3/5", "rev-vdW-DF2": [-0.38, 1.03, 1.7, 3.6, 5.0], "r²SCAN+rVV10": [-0.14, 1.17, 0.3, 2.4, 4.0], "optB88-vdW": [-0.31, 1.15, 0.4, 2.6, 4.1], "RPBE": [-0.68, 0.85, 3.7, 5.3, 6.4], "bonds_at_the_saddle": "C–C 1.94 Å", "log10_prefactor": 12.7}, {"step": "2 H* → H2*", "times": "29/10", "note": "Its top is the highest of several saddles.", "rev-vdW-DF2": [0.57, 0.78, 5.4, 6.9, 7.9], "r²SCAN+rVV10": [0.86, 0.87, 4.4, 6.1, 7.3], "optB88-vdW": [0.44, 0.78, 5.5, 7.0, 8.0], "RPBE": [0.36, 0.74, 5.8, 7.3, 8.3], "bonds_at_the_saddle": "H–H 1.26 Å", "log10_prefactor": 13.8}, {"step": "H2* → H2(g)", "times": "29/10", "rev-vdW-DF2": [0.04, 0.04, 11.8, 11.7, 11.6], "r²SCAN+rVV10": [0.04, 0.04, 11.8, 11.7, 11.6], "optB88-vdW": [0.05, 0.05, 11.6, 11.6, 11.5], "RPBE": [-0.01, 0.0, 12.3, 12.1, 11.9], "log10_prefactor": 12.0}, {"step": "Ni* → Ni(s)", "reaction_energy_eV": {"rev-vdW-DF2": -0.96, "r²SCAN+rVV10": -1.2, "optB88-vdW": -0.92, "RPBE": -0.87}}, {"step": "5/3 Ni(s) + Al* → 1/3 Ni5Al3(s)", "times": "3/5", "reaction_energy_eV": {"rev-vdW-DF2": -1.7, "r²SCAN+rVV10": -1.75, "optB88-vdW": -1.65, "RPBE": -1.79}}, {"step": "1/2 Ni5Al3(s) + Al* → 5/2 NiAl(s)", "times": "2/5", "reaction_energy_eV": {"rev-vdW-DF2": -1.19, "r²SCAN+rVV10": -1.42, "optB88-vdW": -1.12, "RPBE": -1.33}}]}, {"dose": "Al(C2H5)3", "sum": "13/5 Al(C2H5)3(g) + CCHCHCHC* + 3/5 CCHCHC* + 3/5 C* → 8/5 Al(C2H5)2Cp(g) + Al* + 23/5 C2H4(g) + 2/5 H2(g)", "steps": [{"step": "Al(C2H5)3(g) → Al(C2H5)3*", "times": "13/5", "rev-vdW-DF2": [-1.2, 0.0, 4.9, 4.8, 4.8], "r²SCAN+rVV10": [-1.37, 0.0, 4.9, 4.8, 4.8], "optB88-vdW": [-1.25, 0.0, 4.9, 4.8, 4.8], "RPBE": [0.16, 0.16, -3.0, -2.5, -2.1]}, {"step": "Al(C2H5)3* → Al(C2H5)2* + C2H5*", "times": "13/5", "rev-vdW-DF2": [-0.11, 11.1, 11.5, 11.8], "r²SCAN+rVV10": [-0.06, 0.19, 11.3, 11.7, 11.9], "optB88-vdW": [-0.11, 0.27, 10.5, 11.0, 11.3], "RPBE": [-0.32, 0.26, 10.6, 11.1, 11.4], "bonds_at_the_saddle": "Al–C 3.17 Å", "log10_prefactor": 13.4}, {"step": "Al(C2H5)2* → Al(C2H5)* + C2H5*", "rev-vdW-DF2": [0.32, 0.43, 7.0, 7.8, 8.3], "r²SCAN+rVV10": [0.33, 0.35, 7.9, 8.5, 8.9], "optB88-vdW": [0.32, 0.47, 6.6, 7.4, 8.0], "RPBE": [0.27, 0.61, 5.0, 6.1, 6.9], "bonds_at_the_saddle": "Al–C 3.11 Å", "log10_prefactor": 11.5}, {"step": "CCHCHCHC* → cyclo[CCCHCHCH]*", "rev-vdW-DF2": [0.09, 0.79, 4.8, 6.2, 7.3], "r²SCAN+rVV10": [0.18, 0.94, 3.2, 4.9, 6.2], "optB88-vdW": [0.06, 0.76, 5.1, 6.5, 7.5], "RPBE": [0.02, 0.79, 4.7, 6.2, 7.2], "bonds_at_the_saddle": "C–C 2.06 Å", "log10_prefactor": 13.2}, {"step": "CCHCHC* → 2 CHC*", "times": "3/5", "rev-vdW-DF2": [0.38, 1.41, -1.5, 1.1, 2.8], "r²SCAN+rVV10": [0.14, 1.31, -0.4, 1.9, 3.5], "optB88-vdW": [0.31, 1.47, -2.0, 0.6, 2.4], "RPBE": [0.68, 1.53, -2.7, 0.0, 2.0], "bonds_at_the_saddle": "C–C 1.94 Å", "log10_prefactor": 13.5}, {"step": "Al(C2H5)* → Al* + C2H5*", "rev-vdW-DF2": [1.25, 1.41, -2.5, 0.0, 1.8], "r²SCAN+rVV10": [1.5, 1.6, -4.6, -1.7, 0.4], "optB88-vdW": [1.2, 1.41, -2.5, 0.1, 1.9], "RPBE": [1.52, 1.84, -7.1, -3.8, -1.4], "bonds_at_the_saddle": "Al–C 3.06 Å", "log10_prefactor": 12.4}, {"step": "C2H5* → C2H4* + H*", "times": "23/5", "rev-vdW-DF2": [0.06, 0.78, 5.2, 6.5, 7.3], "r²SCAN+rVV10": [-0.15, 0.64, 6.7, 7.7, 8.4], "optB88-vdW": [0.21, 0.94, 3.5, 5.0, 6.1], "RPBE": [0.27, 0.94, 3.5, 5.0, 6.1], "bonds_at_the_saddle": "C–H 1.50 Å", "log10_prefactor": 13.3}, {"step": "cyclo[CCCHCHCH]* + H* → cyclo[CCHCHCHCH]*", "rev-vdW-DF2": [-0.14, 0.56, 6.8, 7.9, 8.7], "r²SCAN+rVV10": [0.0, 0.71, 5.3, 6.6, 7.6], "optB88-vdW": [-0.15, 0.54, 7.1, 8.2, 8.9], "RPBE": [-0.01, 0.65, 6.0, 7.2, 8.1], "bonds_at_the_saddle": "C–H 1.69 Å", "log10_prefactor": 12.9}, {"step": "C2H4* → C2H4(g)", "times": "23/5", "rev-vdW-DF2": [0.49, 0.49, 11.4, 12.1, 12.6], "r²SCAN+rVV10": [0.65, 0.65, 9.7, 10.7, 11.4], "optB88-vdW": [0.44, 0.44, 12.0, 12.6, 13.0], "RPBE": [-0.11, 0.0, 13.0, 13.1, 13.1], "log10_prefactor": 16.5}, {"step": "CHC* + H* → C2H2*", "times": "3/5", "rev-vdW-DF2": [-0.48, 0.95, 3.0, 4.8, 6.0], "r²SCAN+rVV10": [-0.38, 1.12, 1.2, 3.3, 4.8], "optB88-vdW": [-0.51, 0.96, 2.9, 4.7, 6.0], "RPBE": [-0.63, 0.92, 3.3, 5.0, 6.2], "bonds_at_the_saddle": "C–H 1.53 Å", "log10_prefactor": 13.1}, {"step": "C* + H* → CH*", "times": "3/5", "rev-vdW-DF2": [-0.27, 0.87, 4.1, 5.8, 6.9], "r²SCAN+rVV10": [-0.14, 0.96, 3.2, 5.0, 6.3], "optB88-vdW": [-0.32, 0.88, 4.0, 5.7, 6.8], "RPBE": [-0.41, 0.87, 4.2, 5.8, 7.0], "bonds_at_the_saddle": "C–H 1.72 Å", "log10_prefactor": 13.4}, {"step": "C2H2* + CH* → CHCHCH*", "times": "3/5", "rev-vdW-DF2": [-0.06, 0.9, 3.2, 4.9, 6.1], "r²SCAN+rVV10": [0.0, 0.93, 2.9, 4.7, 5.9], "optB88-vdW": [-0.09, 0.97, 2.5, 4.4, 5.6], "RPBE": [0.0, 0.91, 3.2, 4.9, 6.1], "bonds_at_the_saddle": "C–C 1.90 Å", "log10_prefactor": 12.8}, {"step": "CHCHCH* + CHC* → CHCHCHCHC*", "times": "3/5", "rev-vdW-DF2": [-0.59, 0.7, 5.2, 6.6, 7.5], "r²SCAN+rVV10": [-0.44, 0.8, 4.2, 5.7, 6.7], "optB88-vdW": [-0.56, 0.75, 4.8, 6.2, 7.2], "RPBE": [-0.95, 0.6, 6.4, 7.5, 8.3], "bonds_at_the_saddle": "C–C 2.16 Å", "log10_prefactor": 12.7}, {"step": "CHCHCHCHC* → cyclo[CCHCHCHCH]*", "times": "3/5", "rev-vdW-DF2": [-0.27, 0.89, 3.1, 4.8, 6.0], "r²SCAN+rVV10": [-0.12, 1.04, 1.6, 3.5, 4.9], "optB88-vdW": [-0.27, 0.92, 2.9, 4.6, 5.8], "RPBE": [-0.19, 1.03, 1.7, 3.6, 5.0], "bonds_at_the_saddle": "C–C 2.08 Å", "log10_prefactor": 12.6}, {"step": "cyclo[CCHCHCHCH]* + H* → (Cp)*", "times": "8/5", "rev-vdW-DF2": [-0.32, 0.75, 6.2, 7.6, 8.6], "r²SCAN+rVV10": [-0.31, 0.82, 5.4, 7.0, 8.1], "optB88-vdW": [-0.28, 0.72, 6.5, 7.9, 8.8], "RPBE": [-0.35, 0.54, 8.4, 9.4, 10.1], "bonds_at_the_saddle": "C–H 1.81 Å", "log10_prefactor": 14.2}, {"step": "Al(C2H5)2* + (Cp)* → Al(C2H5)2(Cp)*", "times": "8/5", "note": "Its lowest proposed path had no saddle. Any further barrier is the height of a pose on that path over the lowest one.", "rev-vdW-DF2": [0.29, 0.41, 7.6, 8.5, 9.1], "r²SCAN+rVV10": [0.26, 0.46, 7.1, 8.0, 8.7], "optB88-vdW": [0.3, 0.37, 8.0, 8.8, 9.4], "RPBE": [0.47, 0.53, 6.3, 7.4, 8.2], "log10_prefactor": 12.1}, {"step": "Al(C2H5)2(Cp)* → Al(C2H5)2Cp(g)", "times": "8/5", "rev-vdW-DF2": [1.36, 1.36, 5.0, 7.5, 9.2], "r²SCAN+rVV10": [1.72, 1.72, 1.2, 4.3, 6.5], "optB88-vdW": [1.21, 1.21, 6.6, 8.8, 10.3], "RPBE": [-0.54, 0.0, 13.0, 13.1, 13.1], "log10_prefactor": 19.4}, {"step": "2 H* → H2*", "times": "2/5", "values": "as above"}, {"step": "H2* → H2(g)", "times": "2/5", "values": "as above"}]}]}, "competing_reactions": {"fastest_steps_of_each_reactant_and_ligand": {"Ni(CH2CHCH2)(Cp)*": [{"step": "Ni(CH2CHCH2)(Cp)* → Ni(CH2CHCH2)Cp(g)", "rev-vdW-DF2": [0.6, 0.6, 10.8, 11.7, 12.4], "r²SCAN+rVV10": [0.67, 0.67, 10.1, 11.2, 11.9], "optB88-vdW": [0.69, 0.69, 9.9, 10.9, 11.7], "RPBE": [-0.18, 0.0, 13.0, 13.1, 13.1], "log10_prefactor": 17.1}, {"step": "Ni(CH2CHCH2)(Cp)* → Ni(cyclo[CCHCHCHCH])(CH2CHCH2)* + H*", "values": "as above"}, {"step": "Ni(CH2CHCH2)(Cp)* → Ni(CH2CHCH)(Cp)* + H*", "rev-vdW-DF2": [-0.91, 0.97, 3.6, 5.1, 6.1], "r²SCAN+rVV10": [-1.22, 0.89, 4.4, 5.7, 6.7], "optB88-vdW": [-0.7, 1.06, 2.6, 4.2, 5.4], "RPBE": [-0.02, 1.39, -0.9, 1.3, 2.9], "bonds_at_the_saddle": "C–H 1.67 Å", "log10_prefactor": 13.6}], "Al(C2H5)3*": [{"step": "Al(C2H5)3* → Al(C2H5)2* + C2H5*", "values": "as above"}, {"step": "Al(C2H5)3* → Al(C2H5)3(g)", "rev-vdW-DF2": [1.2, 1.2, 6.4, 8.5, 9.9], "r²SCAN+rVV10": [1.37, 1.37, 4.5, 6.9, 8.6], "optB88-vdW": [1.25, 1.25, 5.8, 8.0, 9.5], "RPBE": [-0.16, 0.0, 13.0, 13.1, 13.1], "log10_prefactor": 19.0}], "CH2CHCH2*": [{"step": "CH2CHCH2* → CH2CHCH* + H*", "rev-vdW-DF2": [0.18, 0.87, 4.7, 6.0, 7.0], "r²SCAN+rVV10": [0.0, 0.78, 5.6, 6.8, 7.7], "optB88-vdW": [0.27, 0.97, 3.6, 5.2, 6.2], "RPBE": [0.43, 1.09, 2.3, 4.1, 5.3], "bonds_at_the_saddle": "C–H 1.79 Å", "log10_prefactor": 13.7}], "(Cp)*": [{"step": "(Cp)* → cyclo[CCHCHCHCH]* + H*", "rev-vdW-DF2": [0.32, 1.06, 4.3, 6.1, 7.4], "r²SCAN+rVV10": [0.31, 1.13, 3.6, 5.5, 6.9], "optB88-vdW": [0.28, 1.0, 5.0, 6.7, 7.9], "RPBE": [0.35, 0.89, 6.2, 7.7, 8.7], "bonds_at_the_saddle": "C–H 1.81 Å", "log10_prefactor": 15.5}], "C2H5*": [{"step": "C2H5* → CH3CH* + H*", "rev-vdW-DF2": [0.35, 0.78, 5.6, 6.9, 7.7], "r²SCAN+rVV10": [0.12, 0.67, 6.9, 7.9, 8.6], "optB88-vdW": [0.5, 0.88, 4.5, 5.9, 6.9], "RPBE": [0.62, 1.0, 3.3, 5.0, 6.1], "bonds_at_the_saddle": "C–H 1.88 Å", "log10_prefactor": 13.7}, {"step": "C2H5* → C2H4* + H*", "values": "as above"}, {"step": "C2H5* → CH2* + CH3*", "rev-vdW-DF2": [0.75, 1.4, -1.8, 0.6, 2.4], "r²SCAN+rVV10": [0.45, 1.27, -0.5, 1.7, 3.3], "optB88-vdW": [0.91, 1.53, -3.2, -0.5, 1.4], "RPBE": [1.13, 1.62, -4.2, -1.3, 0.7], "bonds_at_the_saddle": "C–C 2.12 Å", "log10_prefactor": 12.9}]}, "the_precursor_alone": {"about": "One dose and purge of the precursor on the clean face at 400 °C, in rev-vdW-DF2's simulation.", "gases_given_off_less_taken_up_per_nm2": {"H2(g)": 1.9, "Ni(CH2CHCH2)Cp(g)": -0.48}, "left_on_each_nm2": {"C2*": 1.0, "CCHCHCHC*": 0.28, "C*": 0.24}, "one_of_its_routes": "3/2 NiAl(s) + Ni(CH2CHCH2)Cp(g) → 1/2 Ni5Al3(s) + CCHCHCHC* + 7/2 H2(g) + 3/2 C2*", "steps": [{"step": "Ni(CH2CHCH2)Cp(g) → Ni(CH2CHCH2)(Cp)*", "values": "as above"}, {"step": "Ni(CH2CHCH2)(Cp)* → Ni(cyclo[CCHCHCHCH])(CH2CHCH2)* + H*", "values": "as above"}, {"step": "Ni(cyclo[CCHCHCHCH])(CH2CHCH2)* → Ni(CH2CHCH2)* + cyclo[CCHCHCHCH]*", "values": "as above"}, {"step": "cyclo[CCHCHCHCH]* → cyclo[CCCHCHCH]* + H*", "values": "as above"}, {"step": "cyclo[CCCHCHCH]* → CCHCHCHC*", "values": "as above"}, {"step": "Ni(CH2CHCH2)* → Ni(CH2CHCH)* + H*", "values": "as above"}, {"step": "Ni(CH2CHCH)* → Ni* + CH2CHCH*", "values": "as above"}, {"step": "CH2CHCH* → CHCHCH* + H*", "values": "as above"}, {"step": "CHCHCH* → C2H2* + CH*", "values": "as above"}, {"step": "C2H2* → CHC* + H*", "values": "as above"}, {"step": "CHC* → C2* + H*", "rev-vdW-DF2": [0.31, 1.29, 0.7, 2.9, 4.4], "r²SCAN+rVV10": [0.23, 1.29, 0.6, 2.8, 4.4], "optB88-vdW": [0.3, 1.3, 0.5, 2.7, 4.3], "RPBE": [0.36, 1.33, 0.2, 2.5, 4.1], "bonds_at_the_saddle": "C–H 1.44 Å", "log10_prefactor": 14.2}, {"step": "CH* → C* + H*", "values": "as above"}, {"step": "2 C* → C2*", "times": "1/2", "rev-vdW-DF2": [-0.28, 1.66, -4.2, -1.1, 1.0], "r²SCAN+rVV10": [-0.2, 1.82, -5.9, -2.5, -0.2], "optB88-vdW": [-0.33, 1.68, -4.5, -1.4, 0.8], "RPBE": [-0.38, 1.75, -5.2, -2.0, 0.3], "bonds_at_the_saddle": "C–C 2.00 Å", "log10_prefactor": 13.4}, {"step": "2 H* → H2*", "times": "7/2", "values": "as above"}, {"step": "H2* → H2(g)", "times": "7/2", "values": "as above"}, {"step": "Ni* → Ni(s)", "values": "as above"}, {"step": "5/2 NiAl(s) → 1/2 Ni5Al3(s) + Al*", "times": "3/5", "reaction_energy_eV": {"rev-vdW-DF2": 1.19, "r²SCAN+rVV10": 1.42, "optB88-vdW": 1.12, "RPBE": 1.33}}, {"step": "2/3 Ni(s) + Al* → 1/3 Ni2Al3(s)", "times": "3/2", "reaction_energy_eV": {"rev-vdW-DF2": -1.22, "r²SCAN+rVV10": -1.33, "optB88-vdW": -1.2, "RPBE": -1.33}}, {"step": "5/9 Ni2Al3(s) → 2/9 Ni5Al3(s) + Al*", "times": "9/10", "reaction_energy_eV": {"rev-vdW-DF2": 0.91, "r²SCAN+rVV10": 1.05, "optB88-vdW": 0.9, "RPBE": 1.02}}]}, "by_thermodynamics": {"about": "Each reactant's most favourable overall reaction by itself or with the film, whatever its rate, among the calculated solids and this network's gases, by rev-vdW-DF2's free energy at 300 °C.", "Ni(CH2CHCH2)Cp": {"reaction": "3/2 NiAl(s) + Ni(CH2CHCH2)Cp(g) → 1/2 Ni5Al3(s) + 11/2 C(s) + 5/2 CH4(g)", "electronic energy, and free energy at 200, 300 and 400 °C with each gas at 1 bar, in eV": {"rev-vdW-DF2": [-4.69, -5.39, -5.53, -5.65], "r²SCAN+rVV10": [-4.73, -5.43, -5.56, -5.68], "optB88-vdW": [-4.82, -5.52, -5.65, -5.78], "RPBE": [-3.86, -4.56, -4.69, -4.82]}, "agreement": "The functionals agree on the sign at 300 °C, where they differ by up to 0.96 eV, or 18% of its mean size."}, "Al(C2H5)3": {"reaction": "2 NiAl(s) + Al(C2H5)3(g) → Ni2Al3(s) + 9/4 C(s) + 15/4 CH4(g)", "electronic energy, and free energy at 200, 300 and 400 °C with each gas at 1 bar, in eV": {"rev-vdW-DF2": [-2.68, -4.12, -4.39, -4.65], "r²SCAN+rVV10": [-2.75, -4.18, -4.45, -4.71], "optB88-vdW": [-2.64, -4.08, -4.34, -4.6], "RPBE": [-2.52, -3.95, -4.22, -4.48]}, "agreement": "The functionals agree on the sign at 300 °C, where they differ by up to 0.23 eV, or 5% of its mean size."}}, "decomposition_in_the_gas": {"method": "Single points in Gaussian bases in our DFT code, on PBE0-D3(BJ) structures, for the single steps that a search with the learned potential OrbMol-v2 found likeliest. Saddles have transition-state theory's rates, and bonds that break without one a ceiling, from rejoining at every collision. The rates are for 10 Pa of the vapour in 100 Pa of N2, and are forward ones alone, so less is lost where the products rejoin. Surfaces, chains and routes of several steps aren't counted, and can be far faster. Against 5 measured rates of silanes' and aluminium alkyls' eliminations at high pressure, the rates were off by a mean factor of 18.1 in ωB97M-V, 19.8 in PBE0-D3(BJ) and 86.0 in r²SCAN-D4. As free-energy barriers, in ωB97M-V, 8 differences between them of over 0.2 eV (0.68 on average) were 29% off, and 100% had the right sign. So ωB97M-V missed our pass mark (tenfold, with differences under 50% off and 85% right in sign). No transition metal's rate was checked, nor the slowing at low pressure. These rates aren't in the simulation.", "Ni(CH2CHCH2)Cp": {"fastest_at_400_°C": "Ni(CH2CHCH2)Cp → NiHCp + CH2CCH2", "doubts": ["Some of these results are doubtful; see the notes after them."], "log10 of a ceiling on the calculated channels' forward rate per second at 200, 300 and 400 °C": {"ωB97M-V": [-7.3, -2.6, 0.7], "PBE0-D3(BJ)": [-8.6, -3.6, -0.2], "r²SCAN-D4": [-12.4, -6.8, -2.9], "ωB97M(2)": [-23.1, -15.6, -10.4], "CCSD(T)": [-15.0, -8.9, -4.7]}, "notes_on_the_results": {"doubts": ["The fastest channel, Ni(CH2CHCH2)Cp → NiHCp + CH2CCH2, needs a change of spin, so its real rate may be lower by many powers of ten.", "ωB97M-V's energy of Ni(CH2CHCH2)Cp → NiHCp + CH2CCH2 is 70 kJ/mol below CCSD(T)'s 337 (both electronic), so the main value is unsure.", "The energy of Ni(CH2CHCH2)Cp → NiHCp + CH2CCH2 by ωB97M(2) lies 97 kJ/mol outside the other functionals' 267 to 313 (all electronic). Either side may be wrong."]}}, "Al(C2H5)3": {"fastest_at_400_°C": "Al(C2H5)3 → AlH(C2H5)2 + C2H4", "log10 of the calculated channels' forward rate per second at 200, 300 and 400 °C": {"ωB97M-V": [-1.5, 1.0, 2.8], "PBE0-D3(BJ)": [-0.8, 1.6, 3.3], "r²SCAN-D4": [0.5, 2.6, 4.2], "ωB97M(2)": [-2.0, 0.6, 2.4], "CCSD(T)": [-1.8, 0.8, 2.6]}}}}, "simulated_growth": {"about": "Simulated every 25 °C. Growth is the metal's atoms a nm² in the last cycle, and counts from 0.15. It's unlimited, as in chemical vapour deposition, if it's over 30 or if a dose of the precursor by itself still deposits over a quarter as much after 200 to 1,900 s of it, on the shared steps, which lack any traps or routes that this cycle's add. That deposit may then still be changing, by tenfold or more. What one reactant deposits otherwise is named at about that share, and etching is a net loss of the metal. Such rates assume an endless supply of gas. Self-limited growth needn't be saturated, since the cycle may clear the residues that stop a reactant by itself. A window is where growth is self-limited, the metal's share of the deposit is within 9 at.% of the film's, the precursor doesn't go on depositing with its residues, and no foreign solid is named. One is named only if it's favoured at the end of every dose (in unlimited growth, of the precursor's), among the elements and the incomplete set of compounds, nearly all binary, that were calculated. The face also has to hold over one atom a nm² of each of its foreign elements, even if only in whole ligands, so a solid may be favoured within a window too. Of several, the one that gains most for each of its atoms is named, though another may be more stable. Where the cycles swing, and no solid passes that test in all of them, one that passes it in over half of them is named. All four functionals put every checked deposition from a halide, a carbonyl or RuO4 too far uphill, by about half of its enthalpy's mean size, so a lack of growth, or etching, may be false even where they agree.", "doubt": "The precursor's carbon has no sink in the model's main runs, so any that stays shuts the face, and limits the growth by assumption. A lack of deposition by the precursor alone, or a window's upper end, is therefore no sign that it's stable. In the other limit, if its carbon can also become graphite with no barrier, which may be too easy, the precursor alone first goes on depositing at 400 °C in rev-vdW-DF2. Only bare C atoms and chains become graphite, so any other fragments can jam the face, and delay that by over 100 K.", "rev-vdW-DF2": {"outcomes": {"50 to 500 °C": "no growth of NiAl, with solid C favoured", "525 to 600 °C": "the cycles deposit an excess of the co-reactant's metal, with solid C favoured", "625 °C": "no growth of NiAl, with solid C favoured", "650 °C": "the cycles deposit an excess of the co-reactant's metal, with solid C favoured; the co-reactant by itself, from the clean face, goes on depositing its own metal"}, "°C": [100, 150, 200, 250, 300, 350, 400], "Ni in a cycle": [0, 0, 0, 0, 0, 0, 0], "Al in a cycle": [0, 0, 0, 0, 0.018, 0.025, 0.06], "Ni from the precursor alone, with no sink for its carbon": [0.0095, 0, 0, 0, 0, 0, 0], "Ni from the precursor alone, if its residues can form solids, and its carbon graphite, with no barrier": [0.0098, 0.0072, 0, 0, 0, 0.043, 0.43], "still_changing_in_the_last_cycle": "175, 300, 350, 425 and 500 °C", "where_the_layer_swings_from_cycle_to_cycle_so_that_the_last_ones'_mean_is_given": "525 to 650 °C", "C left in broken ligands by its first dose": [0.6, 1.1, 1.9, 2.5, 2.9, 3.4, 3.9], "at_400_°C_where_the_cycles_give_no_growth": {"left_on_each_nm2": {"Al*": 13, "CCHCHC*": 4.9, "Al(C2H5)*": 4.7, "CCHCHCC*": 0.19}}}, "r²SCAN+rVV10": {"outcomes": {"50 to 525 °C": "no growth of NiAl, with solid C favoured", "550 °C": "the cycles deposit an excess of the co-reactant's metal, with solid C favoured", "575 to 650 °C": "the cycles deposit an excess of the co-reactant's metal, with solid C favoured; the co-reactant by itself, from the clean face, goes on depositing its own metal"}, "°C": [100, 150, 200, 250, 300, 350, 400], "Ni in a cycle": [0, 0, 0, 0, 0, 0, 0], "Al in a cycle": [0, 0, 0, 0.018, 0.0053, 0.011, 0.046], "Ni from the precursor alone, with no sink for its carbon": [0.007, 0, 0, 0, 0, 0, 0], "Ni from the precursor alone, if its residues can form solids, and its carbon graphite, with no barrier": [0.007, 0, 0, 0, 0, 0.084, 0.72], "still_changing_in_the_last_cycle": "250 to 275, 450 to 475 and 550 to 650 °C", "C left in broken ligands by its first dose": [5.6, 7.0, 6.4, 6.1, 6.3, 6.9, 8.0], "at_400_°C_where_the_cycles_give_no_growth": {"left_on_each_nm2": {"Al*": 13, "Al(C2H5)*": 4.7, "CCHCHC*": 4.1, "CCHCHCC*": 0.71}, "most_limiting_step": "None was found within a few cycles, but making C2H5* → C2H4* + H* ten times faster both ways helps later. Over the last 20 of 200 more cycles the mean growth is 1.3e-07 with that haste, and 4.7e-08 without. No other step was followed so long."}}, "optB88-vdW": {"outcomes": {"50 to 575 °C": "no growth of NiAl, with solid C favoured", "600 to 650 °C": "the cycles deposit an excess of the co-reactant's metal, with solid C favoured; the co-reactant by itself, from the clean face, goes on depositing its own metal"}, "°C": [100, 150, 200, 250, 300, 350, 400], "Ni in a cycle": [0, 0, 0, 0, 0, 0, 0], "Al in a cycle": [0, 0.0062, 0, 0, 0, 0, 0], "Ni from the precursor alone, with no sink for its carbon": [0, 0.014, 0, 0, 0, 0, 0], "Ni from the precursor alone, if its residues can form solids, and its carbon graphite, with no barrier": [0, 0.015, 0.011, 0.0059, 0, 0.007, 0.068], "still_changing_in_the_last_cycle": "475 and 600 °C", "where_the_layer_swings_from_cycle_to_cycle_so_that_the_last_ones'_mean_is_given": "500 to 575 °C", "C left in broken ligands by its first dose": [0.43, 0.66, 1.2, 2.0, 2.6, 3.1, 3.4], "at_400_°C_where_the_cycles_give_no_growth": {"left_on_each_nm2": {"Al*": 6.8, "Al(C2H5)*": 4.7, "CCHCHC*": 4.3, "C2*": 1.6}}}, "RPBE": {"outcomes": {"50 to 275 °C": "no growth of NiAl", "300 to 600 °C": "no growth of NiAl, with solid C favoured", "625 to 650 °C": "no growth of NiAl, with solid C favoured; the co-reactant by itself, from the clean face, goes on depositing its own metal"}, "°C": [100, 150, 200, 250, 300, 350, 400], "Ni in a cycle": [0, 0, 0, 0, 0, 0, 0], "Al in a cycle": [0, 0, 0, 0, 0, 0, 0.0091], "Ni from the precursor alone, with no sink for its carbon": [0, 0, 0, 0, 0, 0, 0], "Ni from the precursor alone, if its residues can form solids, and its carbon graphite, with no barrier": [0, 0, 0, 0, 0, 0, 0], "still_changing_in_the_last_cycle": "500 to 625 °C", "C left in broken ligands by its first dose": [0, 0, 0, 0, 0, 0, 0], "at_400_°C_where_the_cycles_give_no_growth": {"left_on_each_nm2": {"C2*": 2.2, "Al*": 1.1, "C*": 0.15}, "most_limiting_step": "The face is still slowly filling with C, of which the doses remove less than they bring."}}, "rev-vdW-DF2, if every adsorbate crowds every other": {"50 to 650 °C": "no growth of NiAl, with solid C favoured"}}, "one_simulated_cycle": {"about": "Cycle 100 of rev-vdW-DF2's simulation at 400 °C, on each nm². Only the largest amounts are given.", "doses": [{"dose": "Ni(CH2CHCH2)Cp", "gases_given_off_less_taken_up": {"H2(g)": 0.014}, "left_after_its_purge": {"Al*": 13, "CCHCHC*": 4.9, "Al(C2H5)*": 4.7, "CCHCHCC*": 0.19, "C2*": 0.11}, "change_in_solids": {}}, {"dose": "Al(C2H5)3", "gases_given_off_less_taken_up": {"C2H4(g)": 0.18, "H2(g)": 0.076, "Al(C2H5)3(g)": -0.06}, "left_after_its_purge": {"Al*": 13, "CCHCHC*": 4.9, "Al(C2H5)*": 4.7, "CCHCHCC*": 0.19, "C2*": 0.086}, "change_in_solids": {"NiAl3(s)": 0.038}}]}, "simulated_window_up_to_400_°C": {"rev-vdW-DF2": "none", "r²SCAN+rVV10": "none", "optB88-vdW": "none", "RPBE": "none", "agreement": "No functional has one.", "rev-vdW-DF2, if every adsorbate crowds every other": "none"}}